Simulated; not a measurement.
{"formula": "CaFeGe", "space_group": "P4/nmm", "property": "Bader charges", "method": {"name": "r²SCAN, with Bader's analysis of the density", "program": "our DFT code", "known_error": "In our tests on over 100 crystals, our DFT code's and VASP's mean charges of an element differed by 0.01 e in the median, and by about 0.3 e at most, in perchlorates, where our DFT code's match a calculation with all the electrons."}, "notes": ["A Bader charge is not an oxidation state: in a salt it's usually smaller, and in an alloy it also counts how the atoms share the space.", "Our own script averages the atoms' charges, and gives any maximum of the density on a bond between two like atoms of a non-metal or metalloid to those atoms.", "Electrons between the atoms, as in an electride, count as an atom's unless the density has a maximum there.", "The remaining notes are on the crystal's structure and ground state.", "r²SCAN puts the magnetic metals Cr, Fe and Co too low in energy beside many of their compounds, so one that has been made can seem unstable, most of all where that element is among its competing phases.", "r²SCAN can give a metal moments that are too large, or that the real one lacks, and can choose the wrong order."], "caution": "The crystal's structure or ground state is in some doubt; see the notes after the results.", "structure": {"origin_choice": 2, "cell": {"a": 4.167, "c": 6.937}, "sites": [["Ca", "2c", 0.25, 0.25, 0.3274], ["Fe", "2a", 0.75, 0.25, 0], ["Ge", "2c", 0.25, 0.25, 0.7945]], "relaxed_in": "r²SCAN", "starting_structure": "a calculated one from the Alexandria database"}, "values": {"mean_charges_e": {"Ca": 1.34, "Fe": 0.13, "Ge": -1.48}, "mean_basin_volumes_Å3": {"Ca": 14.8, "Fe": 14.8, "Ge": 30.7}}, "ground_state": {"method": "r²SCAN", "program": "our DFT code", "energy_above_hull_meV_per_atom": 99, "magnetic_order": "antiferromagnetic"}, "notes_on_the_results": {"notes": ["The remaining notes are on the crystal's structure and ground state.", "In its magnetic order, a distortion strains the crystal by up to 1.4%, which is averaged out in the structure that is given."]}, "run_times": {"this_property": ["Our DFT code, r²SCAN single point with Bader charges (12 atoms, 400 k-points, spin-polarised): 29 s on 16 vCPUs (AMD EPYC)."]}}